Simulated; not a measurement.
{"formula": "MgGeN2", "space_group": "Cm", "property": "point defect", "of": {"defect": "N on Ge's site", "site": ["Ge", "2a", 0.4955, 0, 0.5144]}, "method": {"name": "r²SCAN supercell at one k-point, searched from several starting structures in PBEsol, corrected for its size, and set against HSE06's band edges", "program": "VASP 6.6.1, with our DFT code for the band edges and the permittivity, and pydefect 0.10.1 for the correction"}, "notes": ["The remaining notes are on the crystal's structure and ground state.", "The gap in r²SCAN is typically 20 to 30% too narrow, by our tests."], "caution": "Some of these results are doubtful; see the notes after them.", "values": {"host_band_gap_eV": 2.76, "stable_charges": [1, 0, -1], "transition_levels": [{"charges": "+1/0", "above_valence_band_eV": 0.59, "below_conduction_band_eV": 2.17}, {"charges": "0/-1", "above_valence_band_eV": 1.76, "below_conduction_band_eV": 1.0}], "formation_energy_with_fermi_level_at_valence_band_top_eV": {"+1": 5.65, "0": 6.23, "-1": 7.99, "-2": 10.97}, "formation_energy_with_fermi_level_in_mid_gap_eV": 6.23, "growth_for_these_energies": {"chemical_potentials_from_elements_at_0_K_eV": {"N": -0.75, "Ge": 0.0}, "in_equilibrium_with": ["elemental Ge", "solid Mg₃N₂ from the Materials Project"]}, "unpaired_electrons": {"+1": 0, "0": 1, "-1": 0}, "capture_of_a_carrier": {"charge_before": -1, "captures": "hole", "zero_phonon_line_eV": 1.76, "relaxation_energy_eV": 0.59, "mean_phonon_energy_meV": 89, "huang_rhys_factor": 6.6, "classical_barrier_to_nonradiative_capture_eV": 0.59, "emission_peak_if_radiative_eV": 1.17, "emission_width_at_300_K_eV": 0.56}}, "structure": {"cell": {"a": 10.547, "b": 3.149, "c": 5.738, "beta": 98.56}, "sites": [["Mg", "2a", 0, 0, 0], ["Mg", "2a", 0.2491, 0, 0.7536], ["Ge", "2a", 0.4955, 0, 0.5144], ["Ge", "2a", 0.7463, 0, 0.2661], ["N", "2a", 0.2004, 0, 0.0944], ["N", "2a", 0.4428, 0, 0.7956], ["N", "2a", 0.6728, 0, 0.5405], ["N", "2a", 0.9296, 0, 0.3325]], "relaxed_in": "r²SCAN", "starting_structure": "a calculated one from the Alexandria database"}, "ground_state": {"method": "r²SCAN", "program": "our DFT code", "energy_above_hull_meV_per_atom": 99, "magnetic_order": "none"}, "notes_on_the_results": {"notes": ["Charges from +1 to −3 were calculated, in a supercell of 80 atoms whose images lie 10.5 Å apart. There, at one mean-value k-point, away from Γ, VASP relaxed 22 defect structures with PBEsol, and then, with r²SCAN, the best at each charge that the defect held. A relaxation stops, often at its first step in the second functional, once it is predicted to gain under 4 meV more in the first or 8 meV in the second, and that gain is counted. One that runs out of steps may have up to 50 meV left. The size correction (after Kumagai and Oba) uses a static permittivity of 7.8 to 10.1 by axis. Of two sites it is on the one that is lowest at a charge of +1, by 1.20 eV in PBEsol. Its other charges were started only there, and on another site its levels may differ.", "Aligned by the mean electrostatic potential, HSE06's valence-band top lies 0.62 eV below r²SCAN's, and its conduction-band bottom 0.19 eV above r²SCAN's, whose gap is 1.94 eV with the supercell's settings. Unless it is said below, a deep level stays put while those edges move, so its depth changes by that edge's shift.", "At a charge of +1, it has 3 N at 1.30 to 1.47 Å, where Ge had 4 N at 1.78 to 1.96 Å (of which 1 N is now 2.72 Å away), and lies 0.5 Å off the site. At a charge of 0, with one unpaired electron and 40% of the atoms' spin on one N, it has 2 N at 1.27 to 1.35 Å, where Ge had 4 N at 1.78 to 1.96 Å (of which 2 N are now 2.52 Å away), and lies 0.5 Å off the site. At a charge of −1, it has 2 N at 1.32 to 1.39 Å, where Ge had 4 N at 1.78 to 1.96 Å (of which 2 N are now 2.59 Å away), and lies 0.5 Å off the site.", "By these energies the crystal can't form from N₂ at 1000 K and 1 bar (−1.03 eV for N), so the growth that needs the least of that gas is taken, whether or not it is the best.", "At a charge of −1 the defect can capture a hole from the valence-band top, which frees 1.76 eV. The atoms then move, by 1.4 amu^½ Å in mass-weighted distance, and give 0.59 eV to phonons, so the emission peaks at 1.17 eV. Of that relaxation, 0.18 eV is the correction for the cell's size, mostly for the ions' polarisation beyond it. The motion and its forces are only those within the cell. By the forces that set off that motion, the phonons' mean energy is 89 meV, and so the Huang–Rhys factor is 6.6. That makes the band 0.54 eV wide at half its height in the cold, and 0.56 eV at 300 K. The two states' parabolas cross 0.59 eV up, which is the classical barrier to capture without light. Any error in HSE06's gap passes into these energies. Stiff modes rule the phonons' mean energy, so the Huang–Rhys factor is a lower bound. The hole is taken from its band's edge, though by this method it first traps itself in this crystal, by 0.17 eV, which would lower the zero-phonon line by as much. In our tests in GaN, this method's emission peaks were 0.15 to 0.9 eV too low.", "With the Fermi level at the valence-band top, the formation energy is 14.72 eV at a charge of −3. By these runs that charge is never stable, and in a larger cell the defect may not keep it.", "The level (+1/0) lies inside r²SCAN's own valence band, and would leave the gap if it moved with that edge to HSE06's. Only the nearest neighbours are listed, so longer bonds may be left out. HSE06 often makes so wide a gap too narrow, by a few tenths of an eV or, in the widest, by over 2 eV, so levels may lie further from one edge or both than is given, and one just inside the true gap may be missed. The edges' error also passes into the formation energies of charged states, and of those with a shallow or localised carrier.", "The remaining notes are on the crystal's structure and ground state.", "The crystal lies 99 meV per atom above another structure of this formula, one from the Materials Project in space group Pna2_1."], "on_the_method": {"known_error": "This sort of defect wasn't checked systematically, but donors' levels deeper than 0.1 eV were 0.4 eV from measured ones on average, and anion vacancies' 0.6 eV; formation energies were 0.5 eV off for Schottky and Frenkel pairs, nearly all in halides, and a like calculation of neutral oxygen vacancies was 0.8 eV off."}}, "run_times": {"this_property": ["Our DFT code, r²SCAN single point (8 atoms, 96 k-points): 9 s on 4 vCPUs (Intel Xeon).", "Our DFT code, HSE06 single point with band energies (8 atoms, 96 k-points, bands at 2 k-points): 14 min on 16 vCPUs (Intel Xeon).", "Our DFT code, r²SCAN single point with band energies (8 atoms, 225 k-points, bands at 4 k-points): 12 s on 4 vCPUs (Intel Xeon).", "Our DFT code, r²SCAN DFPT Γ-point phonons, permittivity and Born charges with their ground state (8 atoms, 160 k-points, further k-points of its own for the field's response): 42 s on 16 vCPUs (Intel Xeon).", "pydefect, finite-size charge corrections, 23 runs: 2 to 3 s each on 4 vCPUs (AMD EPYC), summing to 49 s.", "Its runs, timed or not, include those on the perfect crystal, and any on an element, but not those behind its hull of competing phases."]}}